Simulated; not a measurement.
{"formula": "YbYCl6", "space_group": "C2", "property": "refractive index and optical absorption", "method": {"name": "r²SCAN+rVV10 by independent particles, moved to HSE06's gap, without excitons, local fields, phonons or spin–orbit coupling", "program": "dft", "known_error": "We have no test on compounds of ytterbium, and in our tests on 54 other crystals with direct gaps over 1.2 eV, it missed the refractive index measured below the gap by 3% on average."}, "notes": ["Spin–orbit coupling, which is left out, splits a partly filled f shell, and may change the gap and this spectrum markedly.", "The onsets share the error of HSE06's gap. We have no test on such magnets, and in our tests on 44 magnetic insulators of 3d metals HSE06 missed the measured gap by 0.7 eV on average.", "The remaining notes are on the crystal's structure and ground state.", "r²SCAN binds trivalent Yb too weakly, by about 0.6 eV for each Yb atom beyond its usual error, and divalent YbCl₂ by 0.4, in our tests against measurement. It also puts Yb's filled 4f levels too high, which narrows the gap of a compound of divalent Yb or closes it.", "Beside the open 4f shell of trivalent Ce, Eu or Yb, the gap in r²SCAN+rVV10 usually opens at the 4f levels, and was 4 to 8 times too narrow in our tests on five oxides.", "With spin–orbit coupling a gap in r²SCAN+rVV10 is usually too narrow, so it needn't be nearer the real one than the gap without.", "r²SCAN+rVV10 can choose the wrong magnetic order, or give one to a crystal that really has none."], "caution": "Some of these results are doubtful; see the notes after them.", "values": {"refractive_index_at_long_wavelengths": 1.69, "electronic_permittivity": 2.84, "refractive_index_at_589_nm": 1.71, "refractive_index_at_589_nm_by_polarisation": {"perpendicular to the ab plane": 1.69, "along a": 1.72, "along b": 1.72}, "birefringence_at_long_wavelengths": 0.028, "birefringence_at_589_nm": 0.031, "abbe_number": 30, "onset_of_direct_absorption_at_1_per_μm_eV": 3.56, "onset_above_band_gap_eV": 0.02, "onset_of_direct_absorption_at_10_per_μm_eV": 3.82, "direct_absorption_at_589_nm_per_μm": 0, "efficiency_of_an_ideal_solar_cell_0.5_μm_thick_by_direct_absorption_percent": 1.0}, "structure": {"cell": {"a": 6.79, "b": 11.722, "c": 6.275, "beta": 110.99}, "sites": [["Yb", "2a", 0, 0, 0], ["Y", "2a", 0, 0.3326, 0], ["Cl", "4c", 0.2235, 0.1641, 0.2505], ["Cl", "4c", 0.2398, 0.991, 0.7572], ["Cl", "4c", 0.2458, 0.344, 0.7558]], "relaxed_in": "r²SCAN+rVV10", "starting_structure": "a guess, made by putting other elements into another crystal's structure, and relaxing or resizing it with learned potentials"}, "ground_state": {"method": "r²SCAN+rVV10", "program": "dft", "energy_above_hull_meV_per_atom": 15, "magnetic_order": "antiferromagnetic", "kind_of_order_is_decided_in_this_method": false}, "notes_on_the_results": {"notes": ["The shift to HSE06's gap, of 2.75 eV, is probably set by d or f levels. It would then be false for the other transitions, and this spectrum far from the real one.", "Every transition is moved up by 2.75 eV, which makes the least direct gap 3.55 eV, as in HSE06. That is also its band gap.", "The transition across r²SCAN+rVV10's least direct gap is forbidden or nearly so: its Kane energy 2|p|²/m is under 0.01 eV. No transition at that point up to 3.0 eV higher has a mean Kane energy of 1 eV.", "The polarisations' onsets lie close together: their spread, from where one reaches 1 per μm to where all do, is 0.01 eV.", "Up to 11 eV, the mean ε₂, smoothed by 0.1 eV, has 5 peaks, of which the lowest in energy and the most prominent are 0.90 at 3.9 eV, 0.31 at 5.3 eV, 4.4 at 8.8 eV and 3.1 at 9.8 eV.", "The shift exceeds the gap that it corrects, so the strength of the absorption near the edge is uncertain. Where that absorption is strong, the index is uncertain too, even at long wavelengths. In a magnet one shift for all transitions is crude, and those within an ion's own shell, which colour many such crystals, are missing. Local fields would lower the index and the absorption most for light polarised perpendicular to its layers. In our tests on four layered semiconductors, that index less the one within the layers was 0.2 to 0.6 too high, so a large birefringence may be half the real one, and a small one many times too small or of the wrong sign. r²SCAN+rVV10 misplaces the f levels of Yb, so the transitions from or to them are unreliable.", "The remaining notes are on the crystal's structure and ground state.", "The magnetic order is undecided, since the lowest states are too close to rank with confidence.", "The gap depends on the order: in r²SCAN+rVV10 and on the same k-points, another state, with a net moment of 1.0 μB per formula unit, has a gap that is 0.10 eV narrower."]}, "run_times": {"this_property": ["HSE06 single point with band energies (16 atoms, 18 k-points, bands at 6 k-points, spin-polarised): 5.1 min on 16 vCPUs (AMD EPYC).", "r²SCAN+rVV10 single point with independent-particle optics, 2 runs (16 atoms, 96 k-points, spin-polarised): 2.2 min (1 k-point for the optics, 46 empty bands) and 13 min (103 empty bands, k·p interpolation between the k-points) on 16 vCPUs (AMD EPYC).", "Together these used 5.5 vCPU-hours."]}}